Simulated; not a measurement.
{"formula": "Li2CrF6", "space_group": "P2_1/c", "property": "phonon spectrum", "method": {"name": "harmonic phonons by finite displacements in r²SCAN+U", "program": "The DFT code for the forces and phonopy 4.13 for the interpolation, with our own scripts for the force constants and sums", "known_error": "In our tests of r²SCAN on magnetic insulators, mostly with a U, the highest optical frequency at Γ, without any longitudinal shift, was typically 1% from the measured one and at worst 35% (17 crystals), and the entropy, which lacks the spins' part, up to 22% too low (4)."}, "notes": ["The force constants are from frozen waves at 10 distinct wavevectors, on a superlattice that is at least 12 Å across.", "The LO–TO splitting is from Born charges and ε∞ found by perturbation theory with PBEsol+U, on the crystal as relaxed in PBEsol+U, with a U of 2.8 eV on Cr, so the longitudinal modes and the highest frequency are less sure than the rest.", "The optical frequencies at Γ are without the shift of the longitudinal modes.", "The sums over the modes are given whether or not the crystal survives to each temperature, and leave out anharmonicity, thermal expansion and the spins' part.", "An instability between the calculated wavevectors could be missed, as could a weak one to a uniform strain.", "The Debye temperature is that of a Debye spectrum with the same mean frequency, and can lie far from the usual one, which rests on the sound waves.", "The dispersion's lines are in the reciprocal axes of the conventional cell, and run from Γ up to the wave that doubles the primitive cell. A point with * is interpolated, which is least sure for the lowest branches, and can make a real mode imaginary. At ζ = 0 the longitudinal modes have their shift for that direction.", "Wavevectors q are in the reciprocal axes of the conventional cell.", "The remaining notes are on the crystal's structure and ground state.", "In our tests on five chlorides and bromides, the gap in r²SCAN with a U was up to 1.5 eV too narrow. We have tested no fluoride, whose gap may be several eV too narrow.", "r²SCAN+U can choose the wrong magnetic order, or give one to a crystal that really has none."], "caution": "The crystal's structure or ground state is in some doubt; see the notes after the results.", "values": {"has_imaginary_modes": false, "highest_frequency_cm-1": 717, "optical_frequencies_at_gamma_cm-1": [67, 94, 94, 111, 144, 149, 149, 177, 177, 195, 225, 233, 239, 240, 243, 246, 246, 265, 289, 289, 294, 295, 307, 309, 313, 315, 319, 319, 326, 340, 342, 345, 346, 353, 357, 380, 387, 391, 452, 452, 457, 511, 546, 568, 573, 588, 604, 613, 614, 620, 711], "highest_longitudinal_frequency_at_gamma_cm-1": 717, "frequencies_at_zone_boundary_cm-1": {"q = (0, 0, 1/2)": [57, 57, 59, 59, 88, 88, 101, 101, 165, 165, 170, 170, 214, 214, 237, 237, 242, 242, 248, 248, 282, 282, 287, 287, 303, 303, 307, 307, 321, 321, 324, 324, 343, 343, 344, 344, 362, 362, 388, 388, 451, 451, 457, 457, 532, 532, 589, 589, 590, 590, 616, 616, 715, 715], "q = (1/2, 0, 0)": [96, 102, 107, 113, 119, 121, 129, 133, 152, 155, 190, 196, 198, 203, 216, 219, 247, 250, 260, 264, 266, 268, 272, 282, 293, 294, 295, 309, 310, 312, 318, 318, 320, 331, 355, 364, 381, 382, 388, 410, 410, 414, 487, 492, 496, 521, 561, 577, 613, 615, 629, 632, 686, 703], "q = (0, 1/2, 0)": [96, 96, 107, 107, 128, 128, 132, 132, 147, 147, 180, 180, 210, 210, 217, 217, 247, 247, 263, 263, 269, 269, 276, 276, 293, 293, 304, 304, 308, 308, 317, 317, 339, 339, 351, 351, 377, 377, 402, 402, 432, 432, 470, 470, 496, 496, 580, 580, 616, 616, 639, 639, 692, 692], "q = (1/2, 0, 1/2)": [96, 96, 107, 107, 129, 129, 131, 131, 147, 147, 182, 182, 208, 208, 217, 217, 248, 248, 259, 259, 270, 270, 280, 280, 297, 297, 300, 300, 303, 303, 325, 325, 334, 334, 353, 353, 376, 376, 403, 403, 429, 429, 472, 472, 496, 496, 579, 579, 616, 616, 639, 639, 692, 692], "q = (0, 1/2, 1/2)": [99, 99, 110, 110, 121, 121, 131, 131, 154, 154, 192, 192, 201, 201, 220, 220, 247, 247, 264, 264, 270, 270, 273, 273, 294, 294, 299, 299, 308, 308, 320, 320, 328, 328, 359, 359, 382, 382, 399, 399, 412, 412, 491, 491, 509, 509, 568, 568, 615, 615, 631, 631, 695, 695], "q = (1/2, 1/2, 1/2)": [108, 108, 114, 114, 125, 125, 134, 134, 155, 155, 164, 164, 165, 165, 200, 200, 229, 229, 251, 251, 251, 251, 266, 266, 311, 311, 321, 321, 324, 324, 335, 335, 342, 342, 347, 347, 368, 368, 396, 396, 410, 410, 481, 481, 544, 544, 589, 589, 607, 607, 616, 616, 650, 650], "q = (1/2, 1/2, 0)": [109, 109, 115, 115, 128, 128, 134, 134, 152, 152, 163, 163, 167, 167, 201, 201, 232, 232, 251, 251, 258, 258, 265, 265, 306, 306, 317, 317, 325, 325, 340, 340, 340, 340, 354, 354, 366, 366, 379, 379, 419, 419, 478, 478, 544, 544, 601, 601, 608, 608, 616, 616, 639, 639]}, "dispersion_cm-1": {"(ζ, 0, 0)": {"ζ = 0": [0, 0, 0, 67, 94, 95, 111, 144, 149, 149, 177, 177, 195, 232, 233, 240, 240, 243, 247, 265, 265, 289, 295, 295, 297, 307, 309, 313, 315, 319, 326, 330, 340, 342, 345, 346, 357, 380, 380, 391, 421, 452, 452, 457, 511, 546, 573, 588, 604, 613, 614, 620, 697, 711], "ζ = 1/4*": [64, 72, 88, 101, 102, 110, 114, 135, 146, 158, 171, 176, 204, 215, 229, 232, 244, 247, 254, 265, 273, 278, 284, 292, 294, 297, 302, 308, 308, 314, 321, 322, 328, 329, 354, 359, 368, 383, 398, 399, 403, 440, 463, 485, 499, 506, 578, 591, 612, 617, 617, 639, 690, 699], "ζ = 1/2": [96, 102, 107, 113, 119, 121, 129, 133, 152, 155, 190, 196, 198, 203, 216, 219, 247, 250, 260, 264, 266, 268, 272, 282, 293, 294, 295, 309, 310, 312, 318, 318, 320, 331, 355, 364, 381, 382, 388, 410, 410, 414, 487, 492, 496, 521, 561, 577, 613, 615, 629, 632, 686, 703]}, "(0, ζ, 0)": {"ζ = 0": [0, 0, 0, 67, 94, 94, 111, 144, 149, 149, 177, 177, 197, 225, 234, 239, 243, 246, 247, 265, 271, 289, 289, 295, 301, 307, 309, 313, 319, 319, 326, 326, 340, 343, 345, 346, 353, 377, 387, 391, 418, 452, 452, 457, 511, 546, 568, 588, 604, 613, 614, 620, 695, 717], "ζ = 1/4*": [56, 63, 81, 101, 107, 116, 120, 126, 146, 157, 166, 176, 207, 222, 227, 231, 243, 245, 260, 265, 268, 280, 284, 293, 295, 298, 301, 304, 309, 317, 322, 324, 337, 337, 348, 351, 365, 383, 394, 396, 426, 450, 459, 467, 498, 507, 574, 593, 604, 614, 619, 656, 681, 707], "ζ = 1/2": [96, 96, 107, 107, 128, 128, 132, 132, 147, 147, 180, 180, 210, 210, 217, 217, 247, 247, 263, 263, 269, 269, 276, 276, 293, 293, 304, 304, 308, 308, 317, 317, 339, 339, 351, 351, 377, 377, 402, 402, 432, 432, 470, 470, 496, 496, 580, 580, 616, 616, 639, 639, 692, 692]}, "(0, 0, ζ)": {"ζ = 0": [0, 0, 0, 67, 94, 95, 111, 144, 149, 149, 177, 177, 195, 226, 233, 240, 241, 243, 246, 247, 265, 289, 291, 295, 295, 307, 309, 313, 315, 319, 321, 326, 340, 342, 346, 351, 357, 380, 387, 391, 452, 452, 452, 457, 511, 546, 573, 574, 604, 605, 613, 620, 708, 711], "ζ = 1/4*": [29, 30, 54, 73, 82, 83, 104, 133, 156, 156, 175, 175, 201, 223, 236, 238, 239, 245, 245, 248, 270, 286, 289, 293, 300, 304, 308, 311, 318, 320, 322, 326, 340, 342, 346, 349, 357, 376, 382, 392, 451, 452, 455, 457, 518, 542, 578, 579, 600, 601, 614, 619, 711, 714], "ζ = 1/2": [57, 57, 59, 59, 88, 88, 101, 101, 165, 165, 170, 170, 214, 214, 237, 237, 242, 242, 248, 248, 282, 282, 287, 287, 303, 303, 307, 307, 321, 321, 324, 324, 343, 343, 344, 344, 362, 362, 388, 388, 451, 451, 457, 457, 532, 532, 589, 589, 590, 590, 616, 616, 715, 715]}}, "density_of_states": {"bin_width_cm-1": 40, "percent_of_modes": [0, 1, 8, 9, 5, 7, 12, 13, 11, 7, 4, 3, 4, 1, 3, 7, 2, 2]}, "mean_frequency_cm-1": 328, "mean_frequency_by_element_cm-1": {"Li": 332, "Cr": 381, "F": 317}, "debye_temperature_of_the_mean_frequency_K": 628, "widest_gap_cm-1": 15, "branch_groups": [{"branches": 46, "range_cm-1": [0, 546], "kinetic_energy_percent": {"F": 67, "Li": 25}}, {"branches": 8, "range_cm-1": [561, 717], "kinetic_energy_percent": {"F": 63, "Cr": 32}}], "zero_point_energy_meV_per_atom": 60.9, "vibrational_free_energy_meV_per_atom": {"50 K": 61, "100 K": 59, "200 K": 51, "298 K": 34, "600 K": -55, "1000 K": -229}, "vibrational_entropy_J_per_K_mol_atoms": {"50 K": 1.0, "100 K": 4.4, "200 K": 12.7, "298 K": 20.0, "600 K": 35.3, "1000 K": 47.6}, "isochoric_heat_capacity_J_per_K_mol_atoms": {"50 K": 2.5, "100 K": 8.0, "200 K": 16.1, "298 K": 19.9, "600 K": 23.4, "1000 K": 24.4}, "isochoric_specific_heat_at_298_K_J_per_g_K": 0.996, "mean_on_site_force_constant_N_per_m": {"Li": 49, "Cr": 612, "F": 144}, "rms_displacement_along_one_axis_at_298_K_Å": {"Li": 0.127, "Cr": 0.079, "F": 0.108}, "rms_displacement_along_one_axis_at_0_K_Å": {"Li": 0.09, "Cr": 0.039, "F": 0.063}, "rms_displacement_by_axis_at_298_K_Å": {"Li": {"a": 0.134, "b": 0.133, "c": 0.116}, "Cr": {"a": 0.08, "b": 0.08, "c": 0.077}, "F": {"a": 0.11, "b": 0.11, "c": 0.104}}}, "structure": {"cell": {"a": 4.56, "b": 4.562, "c": 9.878, "beta": 116.67}, "sites": [["Li", "4e", 0.3462, -0.0015, 0.3348], ["Cr", "2a", 0, 0, 0], ["F", "4e", 0.0428, 0.6919, 0.349], ["F", "4e", 0.2799, 0.2185, 0.4988], ["F", "4e", 0.348, 0.6941, 0.655]], "relaxed_in": "r²SCAN+U (U = 1 eV on Cr)", "starting_structure": "a calculated one from the Materials Project"}, "ground_state": {"method": "r²SCAN+U", "program": "dft", "energy_above_hull_meV_per_atom": 0, "magnetic_order": "ferromagnetic", "kind_of_order_is_decided_in_this_method": false}, "notes_on_the_results": {"notes": ["The zone's boundary is listed only where a wave doubles the cell. The softest mode there has 63% of its kinetic energy on F and 30% on Cr.", "The forces are those of its calculated ferromagnetic order at 0 K.", "The remaining notes are on the crystal's structure and ground state.", "The magnetic order is undecided, since the lowest states are too close to rank with confidence."]}, "run_times": {"this_property": ["r²SCAN+U single point, 186 runs (spin-polarised): from 15 s (18 atoms, 128 k-points) to 4.6 min (72 atoms, 32 k-points) on 16 vCPUs, summing to 4.8 h.", "PBEsol+U single point, 4 runs (18 atoms, spin-polarised): from 10 s (36 k-points, light settings) to 12 s (48 k-points) on 4 vCPUs (AMD EPYC), summing to 45 s.", "PBEsol+U single point (18 atoms, 256 k-points, spin-polarised): 15 s on 16 vCPUs (AMD EPYC).", "PBEsol+U search for the lowest filling of the orbitals, 2 runs (18 atoms, 18 k-points, spin-polarised, light settings): 7 to 77 s each on 4 vCPUs (AMD EPYC).", "PBEsol+U relaxation, 2 runs (18 atoms, spin-polarised): 16 s (192 k-points, 2 steps) and 23 s (100 k-points, 10 steps) on 16 vCPUs (AMD EPYC).", "PBEsol+U single point with band energies, 2 runs (18 atoms, 192 k-points, spin-polarised): 14 s (bands at 21 k-points) and 18 s (bands at 196 k-points) on 16 vCPUs (AMD EPYC).", "PBEsol+U DFPT permittivity and Born charges with their ground state (18 atoms, 140 k-points, further k-points of its own for the field's response, spin-polarised): 72 s on 16 vCPUs (AMD EPYC).", "phonopy, phonon spectrum and thermal properties from given force constants (18 atoms): 7 s on 4 vCPUs (AMD EPYC).", "phonopy, phonon density of states from given force constants (18 atoms): 4 s on 4 vCPUs (AMD EPYC).", "phonopy, phonon dispersion from given force constants (18 atoms): 2 s on 4 vCPUs (AMD EPYC).", "Together these used 78 vCPU-hours."]}}